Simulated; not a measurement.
{"formula": "CeNi2As2", "space_group": "I4/mmm", "property": "altermagnetism and spin splitting", "method": {"name": "r²SCAN", "program": "dft", "known_error": "Its classing of a given order agreed with a second analysis for all 137 antiferromagnets in our tests, so it is as sure as the calculated order and structure."}, "notes": ["In the calculated order, spins are opposed in half of the Ce–Ce pairs at 4.06 Å and in half at 5.74 Å. The real crystal's pattern can be another.", "The remaining notes are on the crystal's structure and ground state.", "A real form can lie above another if it is made at high pressure or temperature. DFT can also misrank two forms, as r²SCAN puts rutile above anatase, and hcp Co above bcc.", "r²SCAN leaves the 4f electron of trivalent Ce at the Fermi level, which can make an insulator a metal. A partly filled 4f shell has several states in r²SCAN, and a calculation can end in one that is up to 0.1 eV per atom above the lowest.", "r²SCAN can give a metal moments that are too large, or that the real one lacks, and can choose the wrong order."], "caution": "The crystal's structure or ground state is in some doubt; see the notes after the results.", "values": {"is_altermagnet": false, "largest_spin_moment_within_a_sphere_μB": 0.86}, "structure": {"cell": {"a": 4.061, "c": 10.136}, "sites": [["Ce", "2a", 0, 0, 0], ["Ni", "4d", 0, 0.5, 0.25], ["As", "4e", 0, 0, 0.3662]], "relaxed_in": "r²SCAN", "starting_structure": "a calculated one from the Materials Project"}, "ground_state": {"method": "r²SCAN", "program": "dft", "energy_above_hull_meV_per_atom": 38, "magnetic_order": "antiferromagnetic"}, "notes_on_the_results": {"notes": ["It isn't an altermagnet, since a translation takes one spin's atoms to the other's, which makes the two spins' bands the same at every k-point. None of the orders that were searched is one.", "The remaining notes are on the crystal's structure and ground state.", "The crystal lies 38 meV per atom above another structure of this formula, one from the Materials Project in space group P4/nmm."]}}